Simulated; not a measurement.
{"formula": "BaH2Br4", "space_group": "Fdd2", "property": "effective masses", "method": {"name": "r²SCAN+rVV10 without spin–orbit coupling or phonons, as the bare bands' conductivity masses, averaged over each edge's carriers at 300 K", "program": "The DFT code and BoltzTraP2 26.3.1", "known_error": "In our tests against HSE06 with spin–orbit coupling, r²SCAN's mean masses were 8% off for the electrons of 12 semiconductors and 13% off for the holes of nine, which were mostly too light."}, "notes": ["A carrier's mass is the harmonic mean over directions.", "The distance to the next band is the least at one k-point, among the states within 0.1 eV of the edge.", "Coordinates of k are in the reciprocal axes of the conventional cell.", "The remaining notes are on the crystal's structure and ground state.", "The gap of a halide in r²SCAN+rVV10 is typically 25 to 35% too narrow, by our tests."], "caution": "Some of these results are doubtful; see the notes after them.", "values": {"electron_mass_mₑ": 1.9, "electron_masses_by_direction_mₑ": {"along b": 1.5, "along a": 1.9, "along c": 2.8}, "electron_density_of_states_mass_mₑ": 1.8, "effective_density_of_conduction_states_at_300_K_per_cm3": 6.1e+19, "conduction_bottom_at": "Γ", "distance_to_the_next_conduction_band_eV": 0.19, "hole_mass_mₑ": 2.0, "hole_masses_by_direction_mₑ": {"along c": 0.92, "along b": 4.2, "along a": 6.5}, "hole_density_of_states_mass_mₑ": 2.8, "effective_density_of_valence_states_at_300_K_per_cm3": 1.2e+20, "valence_top_at": "Γ", "distance_to_the_next_valence_band_eV": 0.06}, "structure": {"cell": {"a": 13.466, "b": 14.747, "c": 7.601}, "sites": [["Ba", "8a", 0, 0, 0], ["H", "16b", -0.0081, 0.2025, 0.3995], ["Br", "16b", 0.0938, 0.1968, -0.0769], ["Br", "16b", 0.0648, 0.1198, 0.3919]], "relaxed_in": "r²SCAN+rVV10", "starting_structure": "a calculated one from the Alexandria database"}, "ground_state": {"method": "r²SCAN+rVV10", "program": "dft", "energy_above_hull_meV_per_atom": 58, "magnetic_order": "none"}, "notes_on_the_results": {"notes": ["With spin–orbit coupling the valence top is at a point near k = (0.17, 0, 0), so the holes' masses may differ from these.", "The remaining notes are on the crystal's structure and ground state.", "The crystal's relaxation moved far from the starting structure."]}, "run_times": {"this_property": ["r²SCAN+rVV10 single point with band energies, 5 runs (14 atoms, 3×3×3 k-mesh): from 8 s (bands at 40 k-points) to 39 s (bands at 320 k-points) on 16 vCPUs, summing to 1.8 min.", "BoltzTraP2, band interpolation and Boltzmann transport (14 atoms, 6 bands, 397 irreducible k-points): 5 s on 4 vCPUs (AMD EPYC).", "Together these used 29 vCPU-minutes."]}}